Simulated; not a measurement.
{"material": "amorphous Al₀.₇Ca₀.₃O₁.₃₅ on 3C-SiC", "family": "amorphous insulators on silicon, germanium and other cubic channels", "design": {"channel": "3C-SiC", "host": "Al", "guest": "Ca", "share": 0.3, "nitrogen": 0}, "what": "one cell of amorphous Al₀.₇Ca₀.₃O₁.₃₅", "formula": "Al36Ca15O69", "method": "Quenched from the melt with the learned potential PET-MAD, which also gave the vibrations, and relaxed with its cell in r²SCAN (our DFT code). The gap with vibrations is from one snapshot, so its difference from the gap at rest is noisy. A gap is at Γ. It passes over one filled level for every 20 anions, and up to as many empty ones that are spread over fewer than ten atoms. Our DFT code is version 0.2.0, and VASP is version 6.6.1, in our patched build r10. PET-MAD gives forces in two ways, as the gradient of its energy and by a quicker direct prediction, which needn't agree with it. This cell was quenched with the gradient, and the glasses in the method's own check against measurements with the direct forces. The optical permittivity is from r²SCAN in VASP.", "check_against_measurements": {"summary": "This method failed its check, against internal photoemission from one group on 12 channels and photoemission from seven groups on silicon. Between channels, a change in the insulator's conduction edge over the channel's valence edge was 0.68 eV off (root mean square), where 0.5 was allowed and predicting no change gives 0.70. A change of insulator was 0.69 eV off for electrons, against 0.64, and 0.87 for holes, against 0.92. Without silica, both were about twice as far off as predicting no change. Against internal photoemission, the conduction edges of insulators other than silica lay 0.5 eV too low on silicon, on average, and 0.5 eV too high on germanium. Barriers for holes were 0.7 eV too high on average, and Al₂O₃'s and HfO₂'s on silicon 0.9 to 2.3 eV too high. Nine of the alloy channels weren't compared, SiGe among them. The channel's gap, which the barrier for electrons subtracts, is unchecked, as are the density, the permittivity and the bonds.", "properties": {}}, "caveats": ["By our own rule, a cell is partly crystallised if its cations' strongest Bragg peak is over half a perfect crystal's. Glassy ones have 0.15 to 0.4 of it, and some lie between.", "The hybrid's gaps of these glasses can miss those of real films by about 2 eV either way. Silica's is 9.9 eV against a measured 8.9 (Afanas'ev and Stesmans, 2000)."], "quench_ps": 13.8, "partly_crystallised": false, "density_g_cm3": 2.829, "optical_permittivity_zz": 2.716, "gap_ev": {"r2scan": 4.048, "hse06": 5.056, "dielectric_dependent_pbe0": 6.909, "dielectric_dependent_pbe0_with_vibrations": 6.649}, "cations": {"Al": {"anions_around": 4.194, "median_bond_angstrom": 1.775}, "Ca": {"anions_around": 5.733, "median_bond_angstrom": 2.39}}, "largest_force_left_ev_angstrom": 0.05, "structure_from_learned_potential": {"lattice_angstrom": [[11.634, 0.0, 0.0], [0.0, 11.634, 0.0], [0.0, 0.0, 11.634]], "sites_fractional": [["O", 0.2615, 0.5958, 0.8438], ["O", 0.682, 0.0863, 0.7842], ["O", 0.6481, 0.0203, 0.5143], ["O", 0.6318, 0.1985, 0.9737], ["Al", 0.9207, 0.8393, 0.2474], ["O", 0.5846, 0.3183, 0.7399], ["Al", 0.0285, 0.9989, 0.6108], ["O", 0.3844, 0.2121, 0.6686], ["Al", 0.3498, 0.3373, 0.0858], ["O", 0.4553, 0.367, 0.5028], ["O", 0.4258, 0.6132, 0.4175], ["O", 0.8674, 0.5174, 0.751], ["Al", 0.4801, 0.517, 0.5176], ["O", 0.007, 0.97, 0.4641], ["Al", 0.7613, 0.6857, 0.1019], ["O", 0.2231, 0.3409, 0.5496], ["Al", 0.679, 0.2395, 0.8198], ["Al", 0.214, 0.9938, 0.7644], ["Al", 0.3527, 0.3638, 0.6299], ["Al", 0.3697, 0.6303, 0.7423], ["Ca", 0.2669, 0.137, 0.5249], ["Ca", 0.8163, 0.0862, 0.4579], ["Al", 0.0871, 0.3812, 0.5956], ["Al", 0.9313, 0.5564, 0.6076], ["O", 0.9736, 0.1236, 0.854], ["Al", 0.059, 0.4208, 0.0438], ["Ca", 0.6807, 0.9905, 0.9679], ["O", 0.3762, 0.522, 0.6327], ["Al", 0.2887, 0.8008, 0.1118], ["O", 0.8479, 0.2218, 0.087], ["O", 0.6835, 0.6662, 0.9723], ["Al", 0.0685, 0.1977, 0.7581], ["O", 0.9313, 0.7033, 0.6448], ["O", 0.027, 0.9474, 0.2282], ["Ca", 0.9734, 0.5594, 0.2643], ["O", 0.4374, 0.0952, 0.4175], ["Al", 0.7244, 0.4523, 0.2423], ["Al", 0.7229, 0.3036, 0.0389], ["O", 0.2911, 0.7352, 0.6644], ["O", 0.5037, 0.6357, 0.8108], ["O", 0.0186, 0.5637, 0.0501], ["O", 0.4064, 0.4708, 0.0194], ["Al", 0.9203, 0.2647, 0.2206], ["Al", 0.6701, 0.8128, 0.3159], ["O", 0.9596, 0.7321, 0.343], ["O", 0.6486, 0.3612, 0.1535], ["O", 0.7459, 0.2623, 0.4926], ["O", 0.0572, 0.8833, 0.9957], ["O", 0.3194, 0.3792, 0.2297], ["O", 0.5261, 0.8608, 0.3547], ["O", 0.9426, 0.1559, 0.318], ["Al", 0.9758, 0.894, 0.8722], ["Ca", 0.1585, 0.3355, 0.3406], ["O", 0.5675, 0.8687, 0.8637], ["O", 0.8403, 0.9527, 0.8702], ["O", 0.3284, 0.949, 0.8395], ["O", 0.8952, 0.7645, 0.1114], ["O", 0.2515, 0.945, 0.1337], ["O", 0.1831, 0.1232, 0.3458], ["Ca", 0.6406, 0.4935, 0.7631], ["Ca", 0.5032, 0.6432, 0.0762], ["Al", 0.2966, 0.4662, 0.9088], ["Ca", 0.2267, 0.6164, 0.482], ["O", 0.0802, 0.5353, 0.6096], ["Ca", 0.2501, 0.5568, 0.1858], ["Ca", 0.4943, 0.335, 0.3069], ["Al", 0.858, 0.6771, 0.7775], ["O", 0.9636, 0.7323, 0.8753], ["O", 0.7527, 0.3736, 0.9073], ["O", 0.994, 0.3505, 0.484], ["O", 0.4917, 0.0145, 0.0225], ["O", 0.1479, 0.5294, 0.3378], ["O", 0.8352, 0.5143, 0.4976], ["O", 0.6106, 0.5507, 0.5812], ["Ca", 0.3444, 0.0704, 0.2481], ["O", 0.7226, 0.7293, 0.7503], ["Al", 0.6143, 0.7276, 0.8535], ["Al", 0.4123, 0.751, 0.3567], ["Al", 0.6966, 0.5783, 0.4635], ["Al", 0.1075, 0.9794, 0.1016], ["O", 0.0733, 0.1215, 0.0733], ["O", 0.9826, 0.3364, 0.9437], ["O", 0.7096, 0.7222, 0.4311], ["Al", 0.8483, 0.36, 0.454], ["Al", 0.8925, 0.369, 0.8181], ["O", 0.299, 0.8077, 0.4376], ["Al", 0.0277, 0.7182, 0.0328], ["O", 0.0334, 0.3552, 0.1784], ["Al", 0.051, 0.0513, 0.3411], ["O", 0.4414, 0.2189, 0.1527], ["O", 0.7941, 0.5589, 0.1706], ["O", 0.6505, 0.7524, 0.1799], ["Al", 0.9731, 0.1904, 0.9928], ["Ca", 0.8765, 0.8117, 0.4883], ["O", 0.3813, 0.2356, 0.9502], ["Al", 0.434, 0.9071, 0.931], ["O", 0.2021, 0.1434, 0.8083], ["O", 0.0309, 0.3419, 0.7323], ["Ca", 0.6409, 0.9204, 0.6815], ["O", 0.0718, 0.9221, 0.7538], ["O", 0.7942, 0.9028, 0.3102], ["Ca", 0.574, 0.2155, 0.5746], ["O", 0.394, 0.7846, 0.0051], ["Al", 0.839, 0.0803, 0.7708], ["O", 0.2074, 0.3998, 0.016], ["O", 0.1654, 0.7176, 0.0983], ["O", 0.8758, 0.0048, 0.6428], ["Al", 0.3238, 0.8559, 0.5782], ["O", 0.2275, 0.9682, 0.6144], ["Al", 0.3304, 0.2272, 0.8094], ["Al", 0.4899, 0.1621, 0.0233], ["O", 0.6355, 0.4895, 0.3558], ["O", 0.3034, 0.3748, 0.7865], ["O", 0.3688, 0.7186, 0.2158], ["Ca", 0.1209, 0.6901, 0.7476], ["O", 0.8418, 0.3723, 0.2996], ["O", 0.4651, 0.9037, 0.5867], ["O", 0.8241, 0.2419, 0.7586], ["O", 0.0743, 0.1399, 0.6219], ["Al", 0.516, 0.9751, 0.4623]]}, "structure_after_r2scan": {"lattice_angstrom": [[11.651, 0.028, -0.204], [0.028, 11.553, -0.002], [-0.204, -0.002, 11.677]], "sites_fractional": [["O", 0.2628, 0.5965, 0.8423], ["O", 0.6813, 0.0907, 0.7766], ["O", 0.6486, 0.0144, 0.5131], ["O", 0.632, 0.2017, 0.9675], ["Al", 0.9214, 0.8396, 0.2505], ["O", 0.5825, 0.3232, 0.7338], ["Al", 0.0292, 0.0004, 0.6102], ["O", 0.3837, 0.2085, 0.6749], ["Al", 0.3515, 0.3371, 0.0878], ["O", 0.4528, 0.3639, 0.5045], ["O", 0.4206, 0.6102, 0.4184], ["O", 0.8701, 0.5167, 0.7501], ["Al", 0.4756, 0.515, 0.5205], ["O", 0.0074, 0.9698, 0.4641], ["Al", 0.7609, 0.6873, 0.1057], ["O", 0.2234, 0.3398, 0.5517], ["Al", 0.6791, 0.2444, 0.8153], ["Al", 0.2149, 0.9921, 0.7646], ["Al", 0.3551, 0.3611, 0.634], ["Al", 0.3684, 0.6294, 0.7425], ["Ca", 0.2677, 0.1354, 0.5273], ["Ca", 0.8119, 0.0825, 0.4511], ["Al", 0.0882, 0.3789, 0.5973], ["Al", 0.9309, 0.5542, 0.6079], ["O", 0.973, 0.1241, 0.8546], ["Al", 0.0586, 0.4217, 0.0469], ["Ca", 0.685, 0.9977, 0.9595], ["O", 0.3776, 0.5195, 0.6353], ["Al", 0.2925, 0.8028, 0.1092], ["O", 0.8488, 0.2222, 0.0831], ["O", 0.6808, 0.6659, 0.9774], ["Al", 0.0688, 0.1968, 0.7616], ["O", 0.9291, 0.7024, 0.6459], ["O", 0.028, 0.9463, 0.2303], ["Ca", 0.9729, 0.5576, 0.268], ["O", 0.4357, 0.0961, 0.4193], ["Al", 0.7238, 0.452, 0.2389], ["Al", 0.7242, 0.3071, 0.0336], ["O", 0.2889, 0.7334, 0.6608], ["O", 0.5037, 0.6366, 0.8102], ["O", 0.0181, 0.5652, 0.0579], ["O", 0.4047, 0.4714, 0.0239], ["Al", 0.9199, 0.264, 0.2197], ["Al", 0.6689, 0.813, 0.3181], ["O", 0.9624, 0.7318, 0.3464], ["O", 0.6494, 0.3636, 0.1449], ["O", 0.7414, 0.2602, 0.4847], ["O", 0.0498, 0.8873, 0.9992], ["O", 0.3181, 0.3738, 0.2305], ["O", 0.5246, 0.8579, 0.3561], ["O", 0.9392, 0.1536, 0.3167], ["Al", 0.9755, 0.8959, 0.8698], ["Ca", 0.1615, 0.3359, 0.3426], ["O", 0.5708, 0.8704, 0.8624], ["O", 0.8382, 0.9517, 0.859], ["O", 0.3317, 0.9444, 0.8369], ["O", 0.8948, 0.7659, 0.1139], ["O", 0.2518, 0.9465, 0.1362], ["O", 0.1808, 0.1239, 0.3486], ["Ca", 0.6419, 0.4979, 0.7596], ["Ca", 0.5051, 0.6421, 0.0803], ["Al", 0.2947, 0.4665, 0.9105], ["Ca", 0.2232, 0.6181, 0.4819], ["O", 0.0798, 0.5349, 0.609], ["Ca", 0.2486, 0.5577, 0.1852], ["Ca", 0.4966, 0.3352, 0.3117], ["Al", 0.8596, 0.6759, 0.7769], ["O", 0.9652, 0.7321, 0.8759], ["O", 0.7537, 0.3745, 0.9019], ["O", 0.9927, 0.3483, 0.4847], ["O", 0.4999, 0.0172, 0.0192], ["O", 0.1503, 0.5292, 0.3359], ["O", 0.8322, 0.5108, 0.4981], ["O", 0.6098, 0.5502, 0.5769], ["Ca", 0.3392, 0.0794, 0.2492], ["O", 0.7211, 0.7227, 0.7549], ["Al", 0.6149, 0.7274, 0.8565], ["Al", 0.4096, 0.7493, 0.3573], ["Al", 0.6938, 0.5765, 0.4613], ["Al", 0.1062, 0.9799, 0.1057], ["O", 0.0743, 0.1236, 0.0777], ["O", 0.9821, 0.338, 0.9438], ["O", 0.7107, 0.7217, 0.4331], ["Al", 0.8467, 0.3565, 0.452], ["Al", 0.8939, 0.3695, 0.8154], ["O", 0.2985, 0.8085, 0.436], ["Al", 0.0263, 0.7203, 0.0343], ["O", 0.0327, 0.3543, 0.1797], ["Al", 0.0497, 0.0511, 0.3429], ["O", 0.4488, 0.2194, 0.1551], ["O", 0.7952, 0.5594, 0.173], ["O", 0.6508, 0.7508, 0.1834], ["Al", 0.9737, 0.1916, 0.9933], ["Ca", 0.8778, 0.8116, 0.4888], ["O", 0.3809, 0.2372, 0.9544], ["Al", 0.4399, 0.9077, 0.9308], ["O", 0.2027, 0.1409, 0.8135], ["O", 0.0321, 0.342, 0.7334], ["Ca", 0.6427, 0.917, 0.6809], ["O", 0.0726, 0.9213, 0.7548], ["O", 0.7944, 0.9024, 0.3121], ["Ca", 0.5753, 0.2114, 0.5746], ["O", 0.4, 0.7886, 0.0087], ["Al", 0.8382, 0.0831, 0.7644], ["O", 0.2055, 0.4013, 0.0159], ["O", 0.1699, 0.7196, 0.0887], ["O", 0.8775, 0.0082, 0.6381], ["Al", 0.3225, 0.8557, 0.5776], ["O", 0.2242, 0.966, 0.615], ["Al", 0.3291, 0.2263, 0.8128], ["Al", 0.495, 0.1652, 0.0252], ["O", 0.6351, 0.4893, 0.3493], ["O", 0.3023, 0.3745, 0.7882], ["O", 0.3691, 0.7169, 0.2153], ["Ca", 0.122, 0.6937, 0.7481], ["O", 0.8408, 0.3699, 0.2982], ["O", 0.4634, 0.905, 0.5869], ["O", 0.823, 0.2446, 0.7531], ["O", 0.0762, 0.141, 0.6254], ["Al", 0.5137, 0.9726, 0.4623]]}, "run_times": ["r²SCAN and HSE06 on the channel's crystal in our DFT code (8 atoms): 9 s on 16 vCPUs (AMD EPYC).", "melt and quench of the insulator on the channel with PET-MAD, 10 runs (244 atoms): 1,217 to 2,114 s each on 16 vCPUs (AMD EPYC).", "r²SCAN relaxation of the stack in our DFT code, 10 runs (244 atoms): 68 to 233 s each on 16 vCPUs (AMD EPYC, Intel Xeon).", "melt, quench and vibrations of the glass with PET-MAD, on its energy's gradient, 6 runs (120 atoms): 6,533 to 6,883 s each on 4 vCPUs (AMD EPYC).", "r²SCAN relaxation of the glass in our DFT code, 6 runs (120 atoms): 130 to 275 s each on 16 vCPUs (AMD EPYC, Intel Xeon).", "levels of the glass in our DFT code, once with HSE06 and twice with dielectric-dependent PBE0, 6 runs (120 atoms): 269 to 427 s each on 16 vCPUs (AMD EPYC, Intel Xeon)."]}